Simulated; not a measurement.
{"formula": "InAsS3", "space_group": "Cmc2_1", "property": "point defect", "of": {"defect": "S on In's site"}, "method": {"name": "HSE06 supercell at one k-point, with the atoms held where r²SCAN+rVV10 left them after a search in PBEsol, and corrected for its size", "program": "VASP 6.6.1, with our DFT code for the band gap and the permittivities, and pydefect 0.10.1 for the correction"}, "notes": ["Charges from +3 to +1 were calculated, in a supercell of 50 atoms whose images lie 9.7 Å apart. There, at one mean-value k-point, away from Γ, VASP relaxed ten defect structures with PBEsol, and then, with r²SCAN+rVV10, the best at each charge that the defect held. A relaxation stops, often at its first step in the second functional, once it is predicted to gain under 4 meV more in the first or 8 meV in the second, and that gain is counted. One that runs out of steps may have up to 50 meV left. The size correction (after Kumagai and Oba) uses a static permittivity of 8 to 96 by axis.", "VASP then ran HSE06 on one of the defect's structures and on the perfect cell, with the atoms held. Those are the states that were stable in r²SCAN or might become so, and the hybrid hasn't tested any other charge. The valence-band top is the perfect cell's highest level, moved by r²SCAN's step from its k-point to the true top, and the gap of 1.5 eV is HSE06's by our DFT code.", "Only the nearest neighbours are listed, so longer bonds may be left out.", "A shallow level's depth isn't the hybrid's own, since the model takes its mass and permittivity from the study in r²SCAN.", "The remaining notes are on the crystal's structure and ground state.", "The gap in r²SCAN+rVV10 is typically 20 to 30% too narrow, by our tests."], "caution": "Some of these results are doubtful; see the notes after them.", "structure": {"cell": {"a": 3.692, "b": 18.704, "c": 6.313}, "sites": [["In", "4a", 0, 0.164, 0], ["As", "4a", 0, 0.3546, 0.001], ["S", "4a", 0, 0.0803, 0.3419], ["S", "4a", 0, 0.2505, 0.6501], ["S", "4a", 0, 0.4137, 0.3225]], "relaxed_in": "r²SCAN+rVV10", "starting_structure": "a calculated one from the Alexandria database"}, "values": {"host_band_gap_eV": 1.5, "stable_charges": [1, 0], "further_charges_may_be_stable": true, "transition_levels": [{"charges": "+1/0", "above_valence_band_eV": 1.5, "below_conduction_band_eV": 0.0, "kind": "shallow donor"}]}, "ground_state": {"method": "r²SCAN+rVV10", "program": "our DFT code", "energy_above_hull_meV_per_atom": 40, "magnetic_order": "none"}, "notes_on_the_results": {"notes": ["As the Fermi level rises through the gap, the defect's charge goes from +1 to 0. (+1/0) is shallow: no supercell had that charge, and a hydrogen-like model with a calculated band mass of 0.43 free-electron masses binds it by under 0.01 eV. No negative state was found to be stable in the gap.", "Counting from the valence-band top, the study from r²SCAN+rVV10's energies, in the same gap, has (+1/0) shallow, under 0.01 eV from the conduction-band bottom by a hydrogen-like model.", "At a charge of +1, it has 3 S at 2.03 to 2.15 Å, where In had 6 S at 2.60 to 2.74 Å (of which 3 S are now 3.33 to 3.51 Å away), and lies 0.8 Å off the site.", "No run was made at a charge of 0, so a deeper state there isn't ruled out. No run was made at a negative charge, since the search stops where PBEsol shows no level of the defect's own for more electrons, so such a state isn't ruled out."], "on_the_method": {"known_error": "This sort of defect wasn't checked systematically, but donors' levels deeper than 0.1 eV were 0.3 eV from measured ones on average, and anion vacancies' 0.5 eV."}}, "run_times": {"this_property": ["Our DFT code, r²SCAN single point, 2 runs (10 atoms): 10 s (40 k-points) and 15 s (200 k-points) on 4 vCPUs (AMD EPYC).", "Our DFT code, r²SCAN single point with band energies, 3 runs (10 atoms, 40 k-points): from 10 s (bands at 8 k-points) to 21 s (bands at 63 k-points) on 4 vCPUs (AMD EPYC), summing to 45 s.", "Our DFT code, HSE06 single point with band energies (10 atoms, 100 k-points, bands at 2 k-points): 2.2 min on 16 vCPUs (Intel Xeon).", "Our DFT code, r²SCAN single point with band energies (10 atoms, 135 k-points, bands at 4 k-points): 17 s on 4 vCPUs (Intel Xeon).", "Our DFT code, r²SCAN DFPT Γ-point phonons, permittivity and Born charges with their ground state (10 atoms, 60 k-points, 240-point k-mesh for the density and further k-points of its own for the field's response): 67 s on 16 vCPUs (Intel Xeon).", "pydefect, finite-size charge corrections, 13 runs: 2 to 4 s each on 4 vCPUs, summing to 35 s.", "Its runs, timed or not, include those on the perfect crystal, and the semilocal search for the defect's structures."]}}